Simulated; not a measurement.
{"formula": "ScMgIn", "space_group": "P6_3/mmc", "property": "plasma frequency and Fermi velocity", "method": {"name": "r²SCAN", "program": "The DFT code and BoltzTraP2 26.3.1", "known_error": "In our tests on 28 metals, its plasma frequencies missed the measured ones by 13% in the median and were mostly too high, most of all in the magnets Fe and FeSn, at 1.7 and 2.6 times the measured."}, "notes": ["BoltzTraP2 interpolated the bands from 126 irreducible k-points. The sums over the Fermi surface are at 300 K, without spin–orbit coupling. The plasma frequency is Drude's, unscreened. All electrons are taken to have one mean free path λ, which isn't calculated. Correlations that make electrons heavier are left out."], "values": {"plasma_frequency_eV": 3.03, "rms_fermi_velocity_1e5_m_per_s": 6.38, "resistivity_times_mean_free_path_1e-16_ohm_m2": 35.9, "lowest_plasma_frequency_eV": 2.73, "highest_plasma_frequency_eV": 3.57, "resistivity_times_mean_free_path_along_best_axis_1e-16_ohm_m2": 26.8, "resistivity_times_mean_free_path_along_worst_axis_1e-16_ohm_m2": 43.2}, "structure": {"cell": {"a": 5, "c": 6.114}, "sites": [["Sc", "2c", "1/3", "2/3", 0.25], ["Mg", "2a", 0, 0, 0], ["In", "2d", "1/3", "2/3", 0.75]], "relaxed_in": "r²SCAN", "starting_structure": "a calculated one from the Open Quantum Materials Database"}, "ground_state": {"method": "r²SCAN", "program": "dft", "energy_above_hull_meV_per_atom": 0, "magnetic_order": "none"}, "notes_on_the_results": {"notes": ["The plasma frequency is 2.73 eV in the ab plane and 3.57 along c, with a root mean square of 3.03. On their own k-mesh, these sums have 0.19 states per eV and atom at the Fermi level.", "The resistivity times λ is 43.2 × 10⁻¹⁶ Ω m² in the ab plane and 26.8 along c, with a harmonic mean of 35.9."]}, "run_times": {"this_property": ["r²SCAN single point with band energies, 2 runs (6 atoms, 448 k-points): 9 s (bands at 60 k-points) and 12 s (bands at 126 k-points) on 4 vCPUs (AMD EPYC).", "r²SCAN single point with band energies (6 atoms, 448 k-points, bands at 320 k-points): 12 s on 16 vCPUs (AMD EPYC).", "BoltzTraP2, band interpolation and Boltzmann transport, 2 runs (6 atoms, 4 bands): 4 s (60 irreducible k-points) and 4 s (126 irreducible k-points) on 4 vCPUs (Intel Xeon).", "Together these used 5.1 vCPU-minutes."]}}